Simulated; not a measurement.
{"formula": "CaPtAu3", "space_group": "Cmcm", "property": "orbital make-up of the electronic states", "method": {"name": "r²SCAN, with Löwdin's projections of the states", "program": "our DFT code", "known_error": "In our tests on 61 crystals, our DFT code and VASP agreed within 0.05 eV on a centre and 1 point on a share nine times in ten, but another choice of orbitals often changes a share by 10 to 60% of itself, and typically moves a centre by 0.1 eV, or by 0.3 for an early metal's d and 0.7 for a metal's p."}, "notes": ["Our DFT code projects the states on free atoms' orbitals, made orthogonal by Löwdin's method, and our own script averages over energy, so counts and shares are approximate.", "A shell's centre is the mean energy of the middle 80% of its filled states, over all its element's atoms, and its marks are the means around their 10% and 90% points. Its count includes its share of the bonds, so a formally empty shell has one too.", "Energies are from the Fermi level, and states are counted down to −12 eV. A shell may have gaps between its marks, so its centre is a mean and needn't be a level. Weight in a distant band can pull a mark far out, and the centre too.", "Densities of states are of both spins, and are converged to about 5%, except beside narrow peaks and in dips. Those at the Fermi level are averaged over about 0.1 eV, so beside a steep edge they take in its tail.", "The empty d shell of Ca is projected on for the shares, and not for the counts.", "The d shell of Ca is wide enough to take in part of the neighbours' states, so its weight at the Fermi level can be too high.", "These states are calculated without spin–orbit coupling, which would split Au 5d and Pt 5d."], "caution": "Some of these results are doubtful; see the notes after them.", "values": {"filled_shells": {"Pt 5d": {"electrons_per_atom": 9.2, "centre_eV": -2.94, "lower_mark_eV": -5.7, "upper_mark_eV": -1.0}, "Au 5d": {"electrons_per_atom": 9.8, "centre_eV": -4.45, "lower_mark_eV": -6.0, "upper_mark_eV": -2.5}}, "states_at_the_fermi_level_per_eV_per_atom": 0.35, "mean_states_per_eV_per_atom_in_ranges_from_the_fermi_level": {"−1.5 to 0 eV": 0.48, "−0.3 to 0 eV": 0.35, "0 to 0.3 eV": 0.33, "0 to 1.5 eV": 0.35}, "shares_at_the_fermi_level_percent": {"Pt 5d": 25, "Au 5d": 16, "Ca 3d": 9, "the rest": 50}, "states_at_the_fermi_level_per_eV_per_atom_of_its_element": {"Ca 3d": 0.16, "Pt 5d": 0.44, "Au 5d": 0.093}}, "structure": {"cell": {"a": 5.518, "b": 13.428, "c": 5.45}, "sites": [["Ca", "4c", 0, 0.4088, 0.25], ["Pt", "4a", 0, 0, 0], ["Au", "4c", 0, 0.8193, 0.25], ["Au", "8g", 0.2458, 0.6441, 0.25]], "relaxed_in": "r²SCAN", "starting_structure": "a calculated one from the Alexandria database"}, "ground_state": {"method": "r²SCAN", "program": "our DFT code", "energy_above_hull_meV_per_atom": 57, "magnetic_order": "none"}, "notes_on_the_results": {"notes": ["Within 1.5 eV of the Fermi level the density of states, per eV and atom and averaged over about 0.1 eV, is highest (0.89) at the lower end of that range. Within 1.5 eV of the Fermi level it is lowest (0.26) at +0.45 eV.", "The rest of the states lies in shells that aren't named, such as most elements' outer s, or in no orbital, as between the atoms. At the Fermi level it is so large that the named shells are a poor description. Most metals' empty p shells aren't projected on, so their neighbours' counts and shares take in part of that weight."]}, "run_times": {"this_property": ["Our DFT code, r²SCAN single point with density of states, 2 runs (10 atoms, 7×7×7 k-mesh, 2,028-point k-mesh for the density of states): 30 to 35 s each on 16 vCPUs (AMD EPYC).", "Of these, the runs added for the analysis of the shells (methods run: r²SCAN) used 9.3 vCPU-minutes.", "Of these, the runs added for the analysis of the Fermi level (methods run: r²SCAN) used 8.0 vCPU-minutes.", "A calculation may also rest on runs that weren't added for it."]}}